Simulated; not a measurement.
{"formula": "Mg6In5Sb", "space_group": "P2/m", "property": "optical response and colour of a metal", "method": {"name": "r²SCAN", "program": "dft", "known_error": "In our tests on 21 metals, its reflectance near 633 nm missed the measured one by 4 percentage points in the median, but by 19 to 28 in copper, TiN and AuAl₂, and in an earlier test by 38 in VN."}, "notes": ["The spectrum is that of independent particles, without local fields or spin–orbit coupling. The free electrons' damping isn't calculated, but taken as 0.1 eV. The transitions between bands are smeared by 0.1 eV, and their lifetimes, which would smooth peaks and dips, are left out.", "A reflectance is a flat surface's at normal incidence, and the colour is that of its mirror reflection in daylight. They and ε are means over polarisations. The film is free-standing and has that mean ε, and the sunlight is AM1.5G. The sphere is far smaller than the wavelength, and a value for a range is a mean over photon energy. The dip is the lowest clear local minimum from 390 to 750 nm, and its place is only rough.", "The lowest plasmon is taken as the first energy at which ε₁ rises through zero with an ε₂ under 2, or under 5 if that zero is sharp. The strongest peak of energy loss can lie far higher. Over 8 eV ε₁ often grazes zero, so the plasmon can be many eV wide, and another zero could have counted. Its energy hasn't been tested against measurement."], "values": {"unscreened_plasma_energy_of_free_electrons_eV": 7.3, "least_unscreened_plasma_energy_over_polarisations_eV": 6.83, "polarisation_of_plasmon_and_onset": "in the direction in which the crystal conducts best", "lowest_plasmon_eV": 11.93, "interband_onset_eV": null, "reflectance_percent": {"450 nm": 79, "550 nm": 78, "633 nm": 75, "650 nm": 74}, "permittivity_at_633_nm": {"ε1": -20, "ε2": 23}, "dip_in_reflectance": {"wavelength_nm": 660, "reflectance_percent": 74}, "interband_ε2": {"0.5 eV": 146, "0.75 eV": 62, "1 eV": 38, "1.25 eV": 28, "1.5 eV": 21, "2 eV": 23, "3 eV": 10, "5 eV": 1.7}, "plasmonic_quality_−ε1/ε2_at_633_nm": 0.86, "colour_CIELAB": {"L*": 91, "a*": -1, "b*": -1, "C*": 2}, "sunlight_absorbed_by_an_opaque_piece_percent": 18, "daylight_through_a_10_nm_film_percent": 15, "width_of_hyperbolic_range_eV": 0.0, "absorption_of_a_small_sphere_in_water_um2_per_um3": {"400 to 700 nm": 7.7, "700 to 1350 nm": 2.5}, "mean_interband_ε2_from_800_to_2500_nm": 50}, "structure": {"cell": {"a": 5.422, "b": 6.528, "c": 7.807, "beta": 93.47}, "sites": [["Mg", "2i", 0, 0.2493, 0], ["Mg", "4o", 0.3366, 0.2493, 0.6653], ["In", "1d", 0.5, 0, 0], ["In", "2m", 0.1649, 0, 0.3319], ["In", "2n", 0.1592, 0.5, 0.3368], ["Sb", "1e", 0.5, 0.5, 0]], "relaxed_in": "r²SCAN", "starting_structure": "a calculated one from the Alexandria database"}, "ground_state": {"method": "r²SCAN", "program": "dft", "energy_above_hull_meV_per_atom": 77, "magnetic_order": "none"}, "notes_on_the_results": {"notes": ["The free electrons' plasma energy is 7.30 eV (8.2 at 40° from c, 6.8 at 44° from a and 6.8 along b). The plasmon is given for light polarised in the direction in which the crystal conducts best. With the transitions between bands, the lowest plasmon lies at 11.93 eV, where that polarisation's ε₁ rises through zero and ε₂, with the free electrons' part, is 0.12.", "For light polarised in the direction in which the crystal conducts best, the ε₂ of the transitions between bands is already over 1 at 0.3 eV, the lowest energy that is looked at, so no onset is given. A clear window, in which it stays under 1 just above the plasmon, is looked for only where the plasmon lies under 5 eV.", "At 633 nm, by axis, ε is −30 + 24i along b, −28 + 19i at 33° from c and −2.3 + 27i at 37° from a. Depending on the polarisation, the reflectance runs from 60 to 82%, a contrast of 22 points.", "The absorption of a small sphere of it in water has no strong, clear peak between 0.5 and 5 eV, but rises to 98 μm² per μm³ by 5 eV. The sphere's plasmon needs ε₁ near −3.5 and a small ε₂."]}, "run_times": {"this_property": ["r²SCAN single point with independent-particle optics (12 atoms, 240 k-points, 120-point k-mesh for the optics, 150 bands, k·p interpolation between the k-points): 1.8 min on 16 vCPUs (Intel Xeon)."]}}